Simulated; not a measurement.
{"film": "amorphous InGaZnO₄ of low density (4.75 g/cm³)", "defect": "one added H", "method": "Plane-wave PAW DFT in VASP 6.6.1, with the potentials In_d, Ga_d_GW, Zn, O and H, at 450 eV, in a periodic amorphous cell of about 72 metal atoms, made self-consistent at the one k-point (¼, ¼, ¼). Each run begins with a rough one in PBEsol, which in a charged cell gives a BRMIX warning, as it starts from neutral atoms. Every run is a single point at a structure that r²SCAN relaxed in our DFT code, in a cell that a learned potential had quenched. A defect's structure is a minimum from a search about one site. It needn't be the lowest there, nor its charge the stable one. The cell has one defect for about 100 O, and a uniform background cancels any charge. Its O are matched to the perfect film's by the least movement, which also names any vacant site, and a distance from the defect is from the nearest of that site and its H. r²SCAN and LAK are meta-GGAs, and HSE06 is a screened hybrid. A shift is a core electron's binding energy, as XPS sees it, less its element's mean in the perfect cell. An initial-state shift has no hole, and is that of the depth of r²SCAN's 1s level, for the metals too. A shift with the hole comes from the cost in total energy of taking an electron from one atom's O 1s, In 3d, Ga 2p or Zn 2p shell and out of the cell, while the valence electrons relax, without spin, and the atoms and the other core electrons are held. That cost less the 1s level's depth is set against its mean over eight O, or two atoms of that metal, drawn at random from the perfect cell, and the difference is added to the initial-state shift. A defect's cell is aligned with the perfect one on the levels of the half of the atoms that lie furthest from the defect. The atoms described are any hydroxyl's O, the nearest metal to any H on metal and, where electrons are trapped, the nearby metal or pair of metals whose spheres gain most s electrons in r²SCAN. Beside an H, those must also match the metals that hold the electrons in our DFT code. If that leaves no O or no metal, the most changed one is added, which is that within 4 Å whose 1s level the defect moves most, up or down. In, Ga and Zn count as bonded to O within 2.65, 2.35 and 2.5 Å, and to H within 2.45, 2.2 and 2.25, and H to O within 1.3.", "film's_making": "The film is modelled by 8 cubic, periodic and stoichiometric cells of 168 atoms, with no surface and no hydrogen of their own. A learned potential cooled each from a melt, at 10 K/ps from 1,900 to 700 K, in a swollen box that it then released, which left it less dense, with wider voids. r²SCAN relaxed the cells to zero pressure, though a cube keeps a shear stress of about 1 GPa, and aged them: it put a vacancy (neutral, and +2) or a proton at each O, or a hydride beside each metal atom, relaxed, undid that and relaxed again, and kept any form that was over 0.04 eV lower with no O–O or metal–metal bond. A wider search can still find lower ones. A sputtered or ALD film isn't made so, and its structure may differ.", "known_errors": "An initial-state shift can have the wrong sign beside a defect: in our first 450 or so defects, r²SCAN's hole added 0.4 to 1.0 eV at a hydroxyl, and took 0.3 to 1.0 eV from a metal with trapped electrons, 0.2 ± 0.1 from a hydride's metal and 0.1 ± 0.2 from an O beside a vacancy. Beside a charged defect that was alone, with no free carriers, the shifts would be roughly 0.2 eV higher for each positive charge and lower for each negative one, which can be 100% of them, and that isn't added. The few drawn atoms leave the zero of the shifts with a hole unsure by about 0.04 eV, or 8% of a shift of 0.5 eV. In five defects' cells, a cutoff of 600 eV or four k-points moved r²SCAN's shifts by at most 0.01 eV, or 2% of their mean size. Between gases, such shifts were within about 5% of those of PySCF with all electrons, though each metal had only two or three gases. No larger cell was tried, and no second code has repeated a film.", "lab_check": "Against hydroxyls' measured O 1s shifts in eight crystalline hydroxides and oxyhydroxides, r²SCAN's were 14% (0.16 eV) off on average, mostly too small, which passes our bar of 25%. LAK's and HSE06's were 12% off. In amorphous InGaZnO₄, ZnGa₂O₄ and ZnAl₂O₄, seven separations of O 1s from a metal's line, less the same in that metal's own oxide, were 92% (0.23 eV) off in r²SCAN, which misses that bar, though the sources themselves scatter by 0.1 to 0.3 eV. The shifts of metal–metal bonds in GaSe and InSe had the right sign and were 33% too small, but are too few for a test. No shift at a vacancy or a hydride was checked.", "series": "XPS shifts: added H atoms in amorphous InGaZnO₄ of low density (4.75 g/cm³)", "cell": {"name": "cell 6, site 164", "atoms_with_no_defect": "In24 Ga24 Zn24 O96", "side_Å": 13.84, "film's_density_g/cm³": 4.75}, "charge": "−1", "hydrogen_is": "a hydroxyl", "atoms_within_4_Å_of_the_defect_or_described_below,_by_their_numbers_in_this_cell,_xyz_in_Å": "H 168: 0.00 0.00 0.00; O 164: 0.19 0.69 0.66; O 112: -0.05 -2.17 0.04; O 161: -0.62 -0.29 -2.11; In 16: -1.76 1.58 1.38; In 17: 0.64 0.00 2.75; Ga 39: 1.80 -2.12 0.54; In 20: 1.32 2.50 -0.02; Ga 46: -0.64 -2.16 -1.76; Zn 56: 0.95 0.53 -2.74; O 103: -3.12 0.63 0.21; O 138: 0.55 2.39 -2.04; O 157: -1.03 -1.27 2.81; O 118: 3.04 -1.27 -0.56; O 144: -0.72 3.25 0.38; O 114: 1.97 -1.60 2.28; O 122: 2.98 1.65 -1.02; O 155: 2.81 1.03 1.99; O 125: -0.71 1.66 3.15; In 13: -1.32 -3.02 1.60; Ga 42: -2.09 0.61 -3.02; O 116: -2.43 -2.48 -1.82; Ga 33: -2.49 -4.64 3.48", "about_this_form": ["In r²SCAN this form's highest filled level lies over the conduction edge or within 0.3 eV of it, so in a larger cell the band may take its electrons.", "Its H is bonded as at charge +1, and metals nearby trap the two further electrons. Except in Ga-rich films with no In, such forms nearly always lie over their site's form at +1 in HSE06, even with the Fermi level at the conduction edge.", "The film doesn't go back once this defect is undone, so its changes include a lasting rearrangement."], "atoms": [{"line": "O 1s of atom 164", "is": "a hydroxyl's O", "neighbours_(and_how_many_O_each_metal_has)": "In at 2.24 Å (6 O), In at 2.25 Å (6 O), In at 2.26 Å (5 O); H at 0.976 Å", "from_the_defect_Å": 0.98, "in_the_perfect_film": "In at 2.08 Å (5 O), In at 2.09 Å (6 O), In at 2.12 Å (5 O)", "moved_from_there_Å": 0.16, "initial-state_shift_in_r²SCAN_eV": 1.2, "of_which_the_change_from_the_perfect_film_eV": 1.7, "shift_with_the_hole_eV": {"r²SCAN": 1.73, "LAK": 1.89, "HSE06": 1.8}}, {"line": "In 3d of atom 13", "is": "a metal with a share of the trapped electrons", "neighbours": "O at 2.14, 2.19, 2.19 and 2.36 Å; nearest metal Ga at 2.74 Å", "from_the_defect_Å": 3.66, "in_the_perfect_film": "O at 2.03, 2.05, 2.06 and 2.08 Å; nearest metal Ga at 3.29 Å", "moved_from_there_Å": 0.41, "s_electrons_gained_in_r²SCAN": 0.1, "initial-state_shift_in_r²SCAN_eV": 0.14, "of_which_the_change_from_the_perfect_film_eV": -0.22, "shift_with_the_hole_eV": {"r²SCAN": -0.49, "LAK": -0.48, "HSE06": -0.58}}, {"line": "Ga 2p of atom 33", "is": "a metal with a share of the trapped electrons", "neighbours": "O at 1.83, 1.88 and 1.88 Å; nearest metal In at 2.74 Å", "from_the_defect_Å": 6.31, "in_the_perfect_film": "O at 1.78, 1.83, 1.83 and 1.96 Å; nearest metal Ga at 2.73 Å", "moved_from_there_Å": 0.28, "s_electrons_gained_in_r²SCAN": 0.07, "initial-state_shift_in_r²SCAN_eV": 0.05, "of_which_the_change_from_the_perfect_film_eV": -0.19, "shift_with_the_hole_eV": {"r²SCAN": -0.62, "LAK": -0.68, "HSE06": -0.67}}], "other_atoms_within_4_Å": {"columns": "the atom (and its neighbours), its distance from the defect in Å, its initial-state shift in r²SCAN, and the change in that from the perfect film, in eV", "rows": ["O 112 (InGa2) 2.17 0.43 -0.03", "O 161 (Ga2Zn) 2.22 0.48 0.25", "In 16 (5 O) 2.74 0.69 0.44", "In 17 (6 O) 2.82 -0.28 0.31", "Ga 39 (4 O) 2.83 -0.24 -0.11", "In 20 (6 O, was 5 O) 2.83 0.60 0.45", "Ga 46 (4 O) 2.85 0.26 0.13", "Zn 56 (3 O) 2.95 0.87 0.28", "O 103 (In3) 3.19 -0.04 0.09", "O 138 (In3Zn) 3.19 0.29 0.18", "O 157 (In3) 3.25 -0.44 -0.17", "O 118 (InGaZn) 3.34 -0.47 -0.54", "O 144 (In3Zn) 3.35 0.81 0.24", "O 114 (In2Ga) 3.41 -0.48 0.07", "O 122 (In2Zn2) 3.56 -0.08 0.04", "O 155 (In3Ga) 3.59 -0.07 0.18", "O 125 (In2Zn) 3.63 -0.02 0.31", "Ga 42 (4 O) 3.72 -0.29 0.19", "O 116 (InGa2) 3.92 -0.29 -0.18"]}, "initial-state_shifts_in_r²SCAN_of_the_cell's_95_O_other_than_a_hydroxyl's": {"mean_change_from_the_perfect_film_of_the_12_within_4_Å_eV": 0.04, "greatest_eV": {"here": 1.2, "at_the_same_sites_in_the_perfect_film": 1.05}, "number_over_+0.8_eV": {"here": 3, "at_the_same_sites_in_the_perfect_film": 2}}, "rough_addition_to_the_shifts_beside_the_defect_if_it_were_alone,_with_no_background_or_free_carriers,_as_a_point_charge_in_the_film's_calculated_static_permittivity_eV": -0.32, "mean_seconds_for_one_hole_on_16_vCPUs,_with_the_last_two_starting_from_r²SCAN's_orbitals": {"the start in PBEsol": 347, "r²SCAN": 613, "LAK": 778, "HSE06": 3321}, "run_times": ["r²SCAN ground state, with core levels and field gradients, in VASP, 2 runs (168 to 169 atoms): 1,139 to 1,453 s each on 16 vCPUs (Intel Xeon).", "single points with a core hole in r²SCAN, then LAK, then HSE06, in VASP, 3 runs (169 atoms): 3,110 to 6,891 s each on 16 vCPUs (AMD EPYC, Intel Xeon).", "LAK ground state, with core levels and field gradients, in VASP (169 atoms): 787 s on 16 vCPUs (Intel Xeon).", "HSE06 ground state, with core levels and field gradients, in VASP (169 atoms): 3,642 s on 16 vCPUs (AMD EPYC)."]}